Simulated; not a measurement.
{"formula": "Sr2Ir2GaSi", "space_group": "P4mm", "property": "Bader charges", "method": {"name": "r²SCAN, with Bader's analysis of the density", "program": "our DFT code", "known_error": "In our tests on over 100 crystals, our DFT code's and VASP's mean charges of an element differed by 0.01 e in the median, and by about 0.3 e at most, in perchlorates, where our DFT code's match a calculation with all the electrons."}, "notes": ["A Bader charge is not an oxidation state: in a salt it's usually smaller, and in an alloy it also counts how the atoms share the space.", "Our own script averages the atoms' charges, and gives any maximum of the density on a bond between two like atoms of a non-metal or metalloid to those atoms.", "Electrons between the atoms, as in an electride, count as an atom's unless the density has a maximum there.", "The values leave out spin–orbit coupling."], "structure": {"cell": {"a": 4.244, "c": 7.726}, "sites": [["Sr", "1a", 0, 0, 0], ["Sr", "1b", 0.5, 0.5, 0.3709], ["Ir", "2c", 0.5, 0, 0.6915], ["Ga", "1a", 0, 0, 0.5117], ["Si", "1b", 0.5, 0.5, 0.8348]], "relaxed_in": "r²SCAN", "starting_structure": "a calculated one from the Open Quantum Materials Database"}, "values": {"mean_charges_e": {"Sr": 1.27, "Ir": -1.32, "Ga": -0.31, "Si": 0.42}, "mean_basin_volumes_Å3": {"Sr": 22.6, "Ir": 22.9, "Ga": 26.0, "Si": 22.3}}, "ground_state": {"method": "r²SCAN", "program": "our DFT code", "energy_above_hull_meV_per_atom": 8, "magnetic_order": "none"}, "run_times": {"this_property": ["Our DFT code, r²SCAN single point with Bader charges (6 atoms, 640 k-points): 34 s on 4 vCPUs (AMD EPYC)."]}}